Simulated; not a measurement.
{"material": "amorphous Si₅₄Zr₁₈Ca₁₅B₁₃ oxide", "family": "silicate glasses and oxynitrides", "design": {"base": "Si", "second": "Zr", "second_percent": 18, "third": "B", "third_percent": 13, "fourth": "Ca", "fourth_percent": 15, "nitrogen": 0}, "nominal_atomic_percent": {"B": 4.67, "Ca": 5.39, "O": 64.09, "Si": 19.39, "Zr": 6.46}, "method": "The learned potential PET-MAD-S 1.6 cooled 6 melts of about 99 atoms (starting temperature 3900 to 4400 K) at 110 to 120 K/ps, with its pressure corrected to DFT's, to 45% of their starting temperature, and then to 300 K in a few ps. r²SCAN+rVV10 then relaxed each glass's atoms and volume at 0 K. Springs kept the hot anions from pairing. So fast a quench leaves more disorder than a real glass has, and the composition may really crystallise or unmix. VASP then calculated the cells in r²SCAN+rVV10 at one k-point, without spin. A cell counts as relaxed if no force is over 0.15 eV/Å. A learned potential proposes how the ions follow a strain or a field, and directions in which it slides are pinned. That can leave one cell's modulus a fifth too high. The moduli are Voigt's averages, an upper bound. Neighbours are counted within 1.32 times the cation's usual distance to its three nearest anions, and their means are over the cations. The mean bond length averages each kind of bond's median. The formation energy is from the elements' crystals and molecules, whose runs had their own cutoff and k-meshes, with no correction. The electrons' responses are plain r²SCAN's. The spectrum is of independent electrons on a finer mesh, with the empty bands raised by HSE06's shift. Tauc's line is fitted where α is 30,000 to 200,000 per cm, and no gap is given where it ends well below the cells' lowest transitions. The index is at 633 nm, from ε∞ in a finite field, with that spectrum's dispersion.", "check_against_measurements": {"summary": "Against measurements on dense films and bulk glasses of oxides and oxynitrides, this method's mean error, and its root-mean-square error in a change, were: density 1% low and 5% (45 cases); Young's modulus 18% low and 21% (29 cases); index 1% high and 3% (34 cases); dielectric constant κ 3% low and 37% (76 cases); Tauc gap 13% low and 23% (31 cases, and 1 with no value). Over amorphous materials of all sorts, they were 1% high and 2% for 50 bond lengths, and 1% high and 13% for 53 coordination numbers. No formation energy or thermal conductivity was compared.", "properties": {"density": {"bar": "met", "least_change_taken_as_resolved": "12%"}, "Young's modulus": {"bar": "missed, with an error in a change of 21% (23% among films), against a bar of 11% and 64% for predicting no change", "least_change_taken_as_resolved": "26%"}, "refractive index": {"bar": "missed, with an error in a change of 4.1% among films, against a bar of 3.5% and 19% for predicting no change", "least_change_taken_as_resolved": "7%"}, "dielectric constant κ": {"bar": "missed, with an error in a change of 37% (45% among films), against a bar of 15% and 90% for predicting no change", "least_change_taken_as_resolved": "57%"}, "Tauc gap": {"bar": "missed, with an error in a change of 23%, against a bar of 9% and 39% for predicting no change", "least_change_taken_as_resolved": "26%"}, "mean bond length": {"bar": "missed, with an error in a change of 2.7% among films, against a bar of 2% and 22% for predicting no change", "least_change_taken_as_resolved": "4%"}, "mean coordination number": {"bar": "missed, with an error in a change of 13% (15% among films), against a bar of 10% and 69% for predicting no change", "least_change_taken_as_resolved": "17%"}}}, "density_g_per_cm3": {"mean": 2.873, "standard_error": 0.029, "cells": 6}, "youngs_modulus_gpa": {"mean": 69.108, "standard_error": 4.722, "cells": 6}, "refractive_index": {"mean": 1.626, "standard_error": 0.009, "cells": 4}, "static_dielectric_constant": {"mean": 6.847, "standard_error": 0.262, "cells": 4}, "tauc_gap_ev": {"mean": 5.973, "standard_error": 0.15, "cells": 4}, "mean_coordination": {"mean": 4.554, "standard_error": 0.042, "cells": 6}, "mean_bond_length_angstrom": {"mean": 1.878, "standard_error": 0.009, "cells": 6}, "formation_energy_ev_per_atom": {"mean": -3.103, "standard_error": 0.012, "cells": 6}, "reuss_lower_bound_on_youngs_modulus_gpa": 61.665, "neighbours": {"B": {"O": {"number": 3.071, "median_distance_angstrom": 1.375}}, "Ca": {"O": {"number": 6.344, "median_distance_angstrom": 2.43}}, "O": {"B": {"number": 0.226, "median_distance_angstrom": 1.375}, "Ca": {"number": 0.534, "median_distance_angstrom": 2.43}, "Si": {"number": 1.213, "median_distance_angstrom": 1.624}, "Zr": {"number": 0.579, "median_distance_angstrom": 2.095}}, "Si": {"O": {"number": 4.009, "median_distance_angstrom": 1.624}}, "Zr": {"O": {"number": 5.789, "median_distance_angstrom": 2.095}}}, "spectrum": {"note": "Near and below the gap it includes the defect states that so fast a quench leaves.", "photon_energy_ev": [5.0, 5.5, 6.0, 6.5, 7.0, 7.5, 8.0, 8.5, 9.0], "epsilon_2": [0.0, 0.004, 0.029, 0.181, 0.602, 1.22, 1.511, 1.53, 1.733]}, "notes_on_the_results": {"remarks": ["HSE06's highest filled and lowest empty levels at Γ, which may be a defect's, lie 6.18, 4.83, 5.59, 5.41 eV apart in the cells. It puts the six levels on each side of the gap 1.20 eV further apart, on average, than r²SCAN does.", "Tauc's line is fitted to the cells' mean r²SCAN spectrum of independent electrons, raised by that much, where α is 30,000 to 200,000 cm⁻¹. α first reaches 10,000 cm⁻¹ at 6.20 eV and 100,000 cm⁻¹ at 7.00 eV.", "The cells' own indices are 1.624, 1.640, 1.602, 1.638, and those cells' mean density is 2.850 g/cm³."]}, "run_times": ["melt and quench on the learned potential PET-MAD-S 1.6 (with VASP's single points, to correct its pressure), 6 runs (97 to 100 atoms): 3,854 to 6,177 s each on 4 vCPUs (AMD EPYC, Intel Xeon).", "r²SCAN+rVV10 relaxation in VASP, 6 runs (97 to 100 atoms): 283 to 912 s each on 16 vCPUs (AMD EPYC, Intel Xeon).", "r²SCAN response to a field in VASP, 4 runs (98 to 100 atoms): 1,355 to 2,144 s each on 16 vCPUs (AMD EPYC, Intel Xeon).", "r²SCAN response to a field in VASP (again, by damped steps, as the Born charges had missed their sum rule), 4 runs (98 to 100 atoms): 2,669 to 5,088 s each on 16 vCPUs (AMD EPYC).", "r²SCAN+rVV10 force constants in VASP, 4 runs (98 to 100 atoms): 633 to 959 s each on 16 vCPUs (AMD EPYC).", "r²SCAN+rVV10 elastic constants in VASP, 6 runs (97 to 100 atoms): 715 to 1,220 s each on 16 vCPUs (AMD EPYC, Intel Xeon).", "HSE06 levels in VASP, 4 runs (98 to 100 atoms): 159 to 214 s each on 16 vCPUs (AMD EPYC).", "r²SCAN optical spectrum in VASP, 4 runs (98 to 100 atoms): 863 to 1,224 s each on 16 vCPUs (AMD EPYC)."]}